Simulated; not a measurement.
{"formula": "Cs2BaPu2O7", "space_group": "I4/mmm", "property": "a calculation that gave no result", "of": {"calculation": "a fit to the energies of spin orders", "settings": {"transition": "Néel"}}, "method": {"name": "a fit to the energies of spin orders, for the crystal as relaxed in r²SCAN+U (U = 1 eV on Pu)", "program": "The DFT code for the ground state"}, "notes": ["The remaining notes are on the crystal's structure and ground state.", "r²SCAN+U can choose the wrong magnetic order, or give one to a crystal that really has none."], "caution": "The crystal's structure or ground state is in some doubt; see the notes after the results.", "structure": {"cell": {"a": 4.379, "c": 23.559}, "sites": [["Cs", "4e", 0, 0, 0.1916], ["Ba", "2a", 0, 0, 0], ["Pu", "4e", 0, 0, 0.4088], ["O", "2b", 0, 0, 0.5], ["O", "4e", 0, 0, 0.3253], ["O", "8g", 0, 0.5, 0.0833]], "relaxed_in": "r²SCAN+U (U = 1 eV on Pu)", "starting_structure": "a calculated one from the Alexandria database"}, "ground_state": {"method": "r²SCAN+U", "program": "dft", "energy_above_hull_meV_per_atom": 0, "magnetic_order": "antiferromagnetic"}, "notes_on_the_results": {"notes": ["Its orbitals are filled differently from cell to cell, so other orders of its spins wouldn't differ by their spins alone.", "The remaining notes are on the crystal's structure and ground state.", "The ground state's moments on plutonium are the spins alone, without the orbital moments that spin–orbit coupling brings. The real moments on plutonium, and their order, may be quite different, or they may vanish.", "An order of the f orbitals shifts atoms by up to 0.04 Å, which is averaged out in the structure that is given.", "The electrons with a U may settle in several states, and the search for others didn't end, so a lower one may have been missed."]}}